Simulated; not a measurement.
{"formula": "Y2NiRh3As4", "space_group": "P-4m2", "property": "magnetic ground state among collinear orders", "method": {"name": "r²SCAN", "program": "dft", "known_error": "On metals of V to Ni other than oxides and halides in our tests, it told rightly whether a magnet has a net moment or is an antiferromagnet in 82 of 96, made strong magnets' net moments 14% too large on average, and gave moments to 13 of 22 that have no magnetic order. Its competing phases and elements may have used any of our builds. Put on one zero, their energies agreed within 0.13 meV per atom in nine of ten, but about one magnetic run in fifty ended in another state."}, "notes": ["The moments are spins alone, and a site's is that within a sphere whose radius is about 0.4 of its atom's shortest bond.", "A label such as Rh1 counts that element's sites, in the structure's order.", "Plain r²SCAN's moments in the antiferromagnetic metals that we tested were about right where the measured ones are large, but 1 to 2 μB too high where those are about 2 μB or less. Plain r²SCAN also gives moments, small or large, to many metals that have no magnetic order."], "caution": "Some of these results are doubtful; see the notes after them.", "structure": {"cell": {"a": 4.183, "c": 9.939}, "sites": [["Y", "2g", 0, 0.5, 0.2467], ["Ni", "1a", 0, 0, 0], ["Rh", "1b", 0.5, 0.5, 0], ["Rh", "2g", 0, 0.5, 0.6244], ["As", "1c", 0.5, 0.5, 0.5], ["As", "1d", 0, 0, 0.5], ["As", "2g", 0, 0.5, 0.866]], "relaxed_in": "r²SCAN", "starting_structure": "a calculated one from the Alexandria database"}, "values": {"magnetic_order": "antiferromagnetic", "kind_of_order_is_decided_in_this_method": false, "net_moment_μB_per_formula_unit": 0.0, "site_moments_μB": {"Ni": [0.5, -0.5], "Rh1": [0.3, -0.3]}, "list_of_orders": [{"order": "the ground state's order (spins opposed in all of the Ni–Ni pairs at 9.94 Å)", "energy_meV_per_magnetic_atom": -1.3}, {"order": "parallel spins", "energy_meV_per_magnetic_atom": 0}, {"order": "no moments", "energy_meV_per_magnetic_atom": 4.0}]}, "ground_state": {"method": "r²SCAN", "program": "dft", "energy_above_hull_meV_per_atom": 122}, "notes_on_the_results": {"notes": ["By their coarse meshes of k-points, the list's energies can be several meV off.", "The magnetic order is undecided, since the lowest states are too close to rank with confidence. One of them has a net moment of 0.8 μB per formula unit, and the values are for another. Spins are parallel out to 9.35 Å, and opposed in all of the Ni–Ni pairs at 9.94 Å and in all of the Rh1–Rh1 pairs at 9.94 Å. The spins form alternating (001) layers, 9.9 Å apart. DFT often gives a metal weak moments that the real one lacks, so this one's may not be real.", "This is the lowest state found from ten collinear starts. The list's distances and energies, per magnetic atom, are from rougher runs with fewer k-points, on the structure relaxed from parallel spins. With the full k-points, and relaxed only where that promised a gain, this state lies 1.0 meV per magnetic atom below parallel spins. Relaxing this order promised next to no gain, so its structure is the one to which the parallel start relaxed. The atoms that count as magnetic here are all of the Ni and 1/3 of the Rh."]}}